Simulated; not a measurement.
{"material": "amorphous Hf₆₄Sc₃₆ oxide", "nominal_atomic_percent": {"Hf": 22.7, "O": 64.54, "Sc": 12.77}, "how_its_cells_were_made": "The learned potential PET-MAD-S 1.6 cooled 6 melts of about 100 atoms (starting temperature 3900 to 4500 K) at 93 to 780 K/ps, with its pressure corrected to DFT's, to 45% of their starting temperature, and then to 300 K in a few ps. VASP, in r²SCAN+rVV10 without spin, then relaxed each glass's atoms and volume at 0 K. Springs kept the hot anions from pairing. So fast a quench leaves more disorder than a real glass has, and the composition may really crystallise or unmix.", "cell": "Number 6 of 6. One cell's values scatter about the glass's.", "atoms_in_the_cell": {"Hf": 23, "O": 64, "Sc": 12}, "structure": {"method": "A learned potential's quench, last relaxed in r²SCAN+rVV10 by our DFT code.", "cubic_cell_side_angstrom": 10.674, "positions_angstrom": {"Hf": [[1.55, 4.33, 4.14], [3.72, 6.93, 4.76], [6.12, 5.87, 10.0], [2.6, 1.27, 3.01], [8.62, 5.79, 5.77], [7.31, 0.5, 9.18], [0.84, 6.08, 7.08], [6.03, 1.54, 2.92], [4.97, 9.05, 2.44], [2.44, 2.94, 7.73], [4.99, 9.21, 9.44], [1.34, 8.56, 9.14], [8.35, 3.18, 0.36], [10.63, 0.81, 8.36], [1.31, 9.01, 3.81], [1.08, 3.55, 0.28], [2.82, 10.07, 6.57], [8.04, 8.39, 0.9], [5.59, 3.66, 5.55], [9.45, 8.81, 6.59], [6.05, 8.81, 6.14], [8.66, 10.03, 3.46], [2.05, 6.52, 1.7]], "O": [[3.16, 3.08, 3.68], [6.27, 7.53, 1.58], [9.57, 7.04, 0.76], [9.15, 1.33, 4.32], [4.27, 0.14, 3.21], [10.15, 2.47, 1.24], [0.52, 10.31, 9.93], [3.15, 8.08, 2.78], [0.57, 9.65, 7.32], [7.8, 9.85, 5.44], [2.2, 7.36, 7.78], [4.67, 10.29, 6.09], [8.84, 10.41, 7.87], [4.56, 5.33, 5.7], [7.42, 4.18, 6.29], [6.39, 9.49, 8.01], [10.26, 9.55, 4.76], [1.83, 7.59, 0.07], [10.15, 4.45, 10.28], [9.7, 1.99, 6.83], [2.01, 0.31, 4.78], [5.62, 4.9, 0.95], [6.72, 10.27, 2.8], [6.72, 2.24, 10.29], [2.2, 4.88, 8.07], [3.27, 5.58, 3.16], [10.36, 7.47, 8.45], [7.72, 2.22, 2.15], [7.77, 4.57, 9.52], [9.73, 5.04, 7.49], [8.39, 4.68, 1.88], [3.11, 9.66, 8.65], [7.79, 7.47, 6.58], [9.06, 1.76, 9.51], [8.63, 8.15, 2.9], [2.49, 8.5, 5.33], [3.53, 2.66, 9.48], [0.67, 7.34, 2.96], [4.69, 7.2, 9.47], [10.24, 7.09, 5.78], [4.54, 2.07, 1.61], [7.04, 1.97, 7.63], [7.59, 7.22, 9.85], [5.3, 4.8, 8.53], [7.85, 6.08, 4.02], [6.93, 9.75, 10.53], [2.0, 1.74, 1.03], [0.71, 4.9, 2.19], [6.35, 1.81, 4.86], [4.29, 9.78, 0.62], [5.16, 0.65, 9.24], [4.58, 7.6, 6.68], [2.69, 4.77, 0.66], [10.0, 4.64, 4.39], [0.73, 2.4, 3.55], [1.72, 1.1, 7.18], [4.33, 2.79, 6.89], [0.93, 2.49, 9.16], [1.39, 3.34, 5.93], [5.39, 8.02, 4.23], [1.28, 10.37, 2.37], [5.71, 3.94, 3.47], [1.94, 5.9, 5.38], [9.17, 10.21, 1.47]], "Sc": [[9.44, 3.03, 3.14], [7.92, 1.13, 6.01], [4.11, 4.04, 2.0], [0.14, 0.52, 0.99], [6.66, 5.55, 2.6], [9.3, 6.14, 9.62], [3.77, 1.08, 0.01], [3.91, 6.11, 7.83], [0.47, 1.59, 5.37], [5.39, 2.75, 8.75], [8.63, 3.41, 7.93], [9.63, 6.23, 2.7]]}}, "density": {"method": "The volume that VASP's r²SCAN+rVV10 gave after the learned potential's quench.", "known_error": "It was 4% from the measured density (root mean square) in 45 oxide glasses and dense films.", "g_per_cm3": 7.74}, "thermal_conductivity": {"method": "Calculated by the harmonic theory of Allen and Feldman, in r²SCAN+rVV10 without spin, by our plane-wave PAW DFT code. That relaxed the cell's atoms again at its volume, to 0.003 eV/Å, and found its force constants by perturbation theory, at 500 eV and Γ. They were interpolated to 4×4×4 wavevectors, with the long-ranged forces of the Born charges. A mode's diffusivity sums its couplings to the others by the heat flux, and we gave that sum's delta function a Gaussian's standard deviation of 1.2 meV, which is four spacings of the lower half of the modes. The modes have Bose–Einstein statistics, and the structure is frozen at every temperature. Anharmonicity, the long free paths of sound waves, any electrons' heat and a film's interfaces are left out.", "known_error": "It usually reads low, and it failed its check on films. For about 55 bulk oxide glasses at room temperature, it gave a median 0.8 of the measured value, and 0.65 to 1.1 for eight in ten. About a quarter of those were measured as diffusivities, which we multiplied by our own heat capacities. For 19 oxide and nitride films the median was 0.8 too, but that range was 0.5 to 1.6, and it predicted the changes between one laboratory's films no better than assuming none. In–Zn and In–Ga–Zn oxides read 0.45 to 0.75, and no oxide of Hf or Zr could be checked. Other temperatures are nearly unchecked, and the cold values can be much lower still, as Si₃N₄'s was at 100 K.", "at_300_k_w_per_m_k": 0.877, "along_x_y_and_z_at_300_k_w_per_m_k": [0.903, 0.891, 0.837], "by_temperature_w_per_m_k": {"100 K": 0.41, "150 K": 0.586, "200 K": 0.718, "250 K": 0.811, "300 K": 0.877, "400 K": 0.958, "500 K": 1.0, "600 K": 1.03}}, "dielectric_response": {"method": "Perturbation theory in r²SCAN+rVV10 by our DFT code, on a shifted 2×2×2 mesh, with the ions' part from the harmonic modes at Γ. One soft mode can dominate that part in a cell.", "known_error": "These weren't themselves checked against measurements. In 356 oxide cells both constants were a median 2% above those of a method in VASP, whose static constant erred by about 25% against measured oxides. That one was 1.6 to 1.8 times too high for five of nine films with much La or Zr, and only 0.4 to 0.6 of the four highest measured constants, those of Nb₂O₅, SrTa₂O₆, LaLuO₃ and a bismuth borate.", "electronic_dielectric_constant": 4.36, "static_dielectric_constant": 19.4, "mean_born_charges_e": {"Hf": 5.03, "O": -2.52, "Sc": 3.82}}, "notes_on_the_results": {"remarks": ["2 of the 6 melts showed Bragg peaks at first, and ended amorphous only when cooled again, faster."]}, "run_times": ["r²SCAN+rVV10 relaxation, perturbation theory with a field and Allen–Feldman sums in our DFT code (99 atoms): 713 s on 16 vCPUs (AMD EPYC)."]}